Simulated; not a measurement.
{"formula": "Y2TiPt4Si3", "space_group": "P-4m2", "property": "magnetic ground state among collinear orders", "method": {"name": "r²SCAN", "program": "dft", "known_error": "On metals with no moment on V to Ni or in an f shell in our tests, it told rightly whether a magnet has a net moment or is an antiferromagnet in 4 of 7, gave moments to 7 of 18 that have no magnetic order, and made weak magnets' moments several times too large. Its competing phases and elements may have used any of our builds. Put on one zero, their energies agreed within 0.13 meV per atom in nine of ten, but about one magnetic run in fifty ended in another state."}, "notes": ["The moments are spins alone, and a site's is that within a sphere whose radius is about 0.4 of its atom's shortest bond.", "The values with spin–orbit coupling rest on a further run, with no atom moved and the spins started along c. All the others leave it out."], "caution": "Some of these results are doubtful; see the notes after them.", "structure": {"cell": {"a": 4.097, "c": 10.48}, "sites": [["Y", "2g", 0, 0.5, 0.2602], ["Ti", "1a", 0, 0, 0], ["Pt", "1c", 0.5, 0.5, 0.5], ["Pt", "1d", 0, 0, 0.5], ["Pt", "2g", 0, 0.5, 0.8596], ["Si", "1b", 0.5, 0.5, 0], ["Si", "2g", 0, 0.5, 0.6348]], "relaxed_in": "r²SCAN", "starting_structure": "a calculated one from the Alexandria database"}, "values": {"magnetic_order": "antiferromagnetic", "kind_of_order_is_decided_in_this_method": false, "net_moment_μB_per_formula_unit": 0.0, "site_moments_μB": {"Y": [0.05, -0.05], "Ti": [0.3, -0.3]}, "with_spin_orbit": {"sizes_of_spin_moments_μB": {"Ti": 0.16}}, "without_it_on_the_same_k_points": {"sizes_of_spin_moments_μB": {"Ti": 0.29}}, "list_of_orders": [{"order": "parallel spins", "energy_meV_per_magnetic_atom": 0}, {"order": "the ground state's order (spins opposed in all of the Ti–Ti pairs at 10.48 Å)", "energy_meV_per_magnetic_atom": 1.1}, {"order": "no moments", "energy_meV_per_magnetic_atom": 14.3}]}, "ground_state": {"method": "r²SCAN", "program": "dft", "energy_above_hull_meV_per_atom": 59}, "notes_on_the_results": {"notes": ["By their coarse meshes of k-points, the list's energies can be several meV off.", "The magnetic order is undecided, since the lowest states are too close to rank with confidence. One of them has a net moment of 0.8 μB per formula unit, and the values are for another. Spins are parallel out to 9.16 Å, and opposed in all of the Ti–Ti pairs at 10.48 Å and in all at 11.25 Å. The spins form alternating (001) layers, 10.5 Å apart. DFT often gives a metal weak moments that the real one lacks, so this one's may not be real.", "This is the lowest state found from seven collinear starts. The list's distances and energies, per Ti, are from rougher runs with fewer k-points, on the structure relaxed from parallel spins. With the full k-points, and relaxed only where that promised a gain, this state lies 1.2 meV per Ti below parallel spins. Relaxing this order promised next to no gain, so its structure is the one to which the parallel start relaxed."]}}